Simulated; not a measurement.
{"formula": "MgRuBi", "space_group": "I4/mmm", "property": "plasma frequency and Fermi velocity", "method": {"name": "r²SCAN", "program": "The DFT code and BoltzTraP2 26.3.1", "known_error": "In our tests on 28 metals, its plasma frequencies missed the measured ones by 13% in the median and were mostly too high, most of all in the magnets Fe and FeSn, at 1.7 and 2.6 times the measured."}, "notes": ["BoltzTraP2 interpolated the bands from 387 irreducible k-points. The sums over the Fermi surface are at 300 K, without spin–orbit coupling. The plasma frequency is Drude's, unscreened. All electrons are taken to have one mean free path λ, which isn't calculated. Correlations that make electrons heavier are left out."], "values": {"plasma_frequency_eV": 2.69, "rms_fermi_velocity_1e5_m_per_s": 3.48, "resistivity_times_mean_free_path_1e-16_ohm_m2": 26.1, "lowest_plasma_frequency_eV": 2.28, "highest_plasma_frequency_eV": 2.88, "resistivity_times_mean_free_path_along_best_axis_1e-16_ohm_m2": 22.8, "resistivity_times_mean_free_path_along_worst_axis_1e-16_ohm_m2": 36.5}, "structure": {"cell": {"a": 4.416, "c": 12.718}, "sites": [["Mg", "4e", 0, 0, 0.1205], ["Ru", "4c", 0, 0.5, 0], ["Bi", "4e", 0, 0, 0.3626]], "relaxed_in": "r²SCAN", "starting_structure": "a calculated one from the Alexandria database"}, "ground_state": {"method": "r²SCAN", "program": "dft", "energy_above_hull_meV_per_atom": 41, "magnetic_order": "none"}, "notes_on_the_results": {"notes": ["The plasma frequency is 2.88 eV in the ab plane and 2.28 along c, with a root mean square of 2.69. On their own k-mesh, these sums have 0.47 states per eV and atom at the Fermi level.", "The resistivity times λ is 22.8 × 10⁻¹⁶ Ω m² in the ab plane and 36.5 along c, with a harmonic mean of 26.1."]}, "run_times": {"this_property": ["r²SCAN single point with band energies, 2 runs (6 atoms, 400 k-points): 11 s (bands at 65 k-points) and 17 s (bands at 161 k-points) on 4 vCPUs (AMD EPYC).", "r²SCAN single point with band energies, 3 runs (6 atoms, 400 k-points): from 8 s to 10 s (both of those: bands at 320 k-points) on 16 vCPUs (AMD EPYC), summing to 27 s.", "BoltzTraP2, band interpolation and Boltzmann transport, 3 runs (6 atoms, 4 bands): from 4 s (65 irreducible k-points) to 5 s (161 irreducible k-points) on 4 vCPUs (AMD EPYC), summing to 13 s.", "Together these used 9.9 vCPU-minutes."]}}